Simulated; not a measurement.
{"formula": "KBaPuBr6", "space_group": "P4_2nm", "property": "electric field gradients and quadrupole couplings", "method": {"name": "r²SCAN+U (U = 1 eV on Pu)", "program": "dft", "known_error": "In our tests on 74 crystals, none a known magnet or with a U, 83 quadrupole couplings lay typically 10% from the measured ones, but small ones can be far off, and in four salts with nearly degenerate d orbitals Fe's Mössbauer splittings were mostly 1.6 to 3 times too large."}, "notes": ["The gradients are for atoms at rest. Vzz is the tensor's principal value of largest size. A coupling is the size of eQVzz/h, for the isotope's tabulated quadrupole moment Q (Stone, IAEA, INDC(NDS)-0833, 2021). A site's number counts its element's sites in the structure's order.", "Spin–orbit coupling is left out, which can move the gradients at and beside Pu. In our tests it moved some heavy elements' by next to nothing, and Bi's in Bi₂Se₃ by over half.", "The gradients are those of the magnetic state, whose order, uneven filling of the orbitals or slight distortion can give a site a gradient or an asymmetry that the structure's symmetry forbids. Where it makes a site's atoms differ, the largest is given. An NQR line leaves out the hyperfine field of that order, which would split it.", "The remaining notes are on the crystal's structure and ground state.", "With spin–orbit coupling a gap in r²SCAN+U is usually too narrow, so it needn't be nearer the real one than the gap without.", "r²SCAN+U can choose the wrong magnetic order, or give one to a crystal that really has none."], "caution": "Some of these results are doubtful; see the notes after them.", "values": {"sites": {"K": {"Vzz_1e21_V_per_m2": 0.39, "asymmetry": 0.0, "isotope": "39K", "quadrupole_coupling_size_MHz": 0.563, "highest_NQR_line_MHz": 0.282}, "Ba": {"Vzz_1e21_V_per_m2": 3.05, "asymmetry": 0.57, "isotope": "137Ba", "quadrupole_coupling_size_MHz": 17.4, "highest_NQR_line_MHz": 9.15}, "Pu": {"Vzz_1e21_V_per_m2": null}, "Br1": {"Vzz_1e21_V_per_m2": 7.61, "asymmetry": 0.98, "isotope": "79Br", "quadrupole_coupling_size_MHz": 56.8, "highest_NQR_line_MHz": 32.6}, "Br2": {"Vzz_1e21_V_per_m2": 9.51, "asymmetry": 0.58, "Vzz_axis": "at 12° to its shortest bond (to Pu)", "isotope": "79Br", "quadrupole_coupling_size_MHz": 71.0, "highest_NQR_line_MHz": 37.4}, "Br3": {"Vzz_1e21_V_per_m2": 12.1, "asymmetry": 0.51, "Vzz_axis": "towards a neighbouring Pu", "isotope": "79Br", "quadrupole_coupling_size_MHz": 90.3, "highest_NQR_line_MHz": 47.1}}}, "structure": {"cell": {"a": 7.252, "c": 14.363}, "sites": [["K", "2a", 0, 0, 0], ["Ba", "2a", 0, 0, 0.3323], ["Pu", "2a", 0, 0, 0.666], ["Br", "4c", 0.1856, 0.1856, 0.5142], ["Br", "4c", 0.1883, 0.1883, 0.8166], ["Br", "4c", 0.218, 0.218, 0.1687]], "relaxed_in": "r²SCAN+U (U = 1 eV on Pu)", "starting_structure": "a calculated one from the Alexandria database"}, "ground_state": {"method": "r²SCAN+U", "program": "dft", "energy_above_hull_meV_per_atom": 55, "magnetic_order": "ferromagnetic", "kind_of_order_is_decided_in_this_method": false}, "notes_on_the_results": {"notes": ["In 10²¹ V/m², Vzz comes out as +14.6 (asymmetry 0.23) at Pu. That isn't given as a value, since the f shell may be partly filled, and this calculation can't be relied on for which of its orbitals are filled.", "By Löwdin's projections, Br1's p orbital along the axis of Vzz holds 1.78 electrons, and the two across it 1.84 each on average; Br2's p orbital along the axis of Vzz holds 1.75 electrons, and the two across it 1.86 each on average; Br3's p orbital along the axis of Vzz holds 1.74 electrons, and the two across it 1.86 each on average. These counts move charge from anions to cations, so they compare only between sites with like neighbours, and to about 0.03 electron. In our tests an imbalance of under 0.2 electron followed the gradient poorly.", "Where the asymmetry is near 1, Vzz's sign and axis say little.", "The remaining notes are on the crystal's structure and ground state.", "The ground state's moments on plutonium are the spins alone, without the orbital moments that spin–orbit coupling brings. The real moments on plutonium, and their order, may be quite different, or they may vanish.", "The magnetic order is undecided, since the lowest states are too close to rank with confidence. The spins lie 7.3 Å or more apart and hardly couple, so they would be paramagnetic at all but the lowest temperatures.", "The electrons with a U may settle in several states, and this is the lowest that a search found in this cell."]}, "run_times": {"this_property": ["r²SCAN+U single point with electric field gradients (18 atoms, 64 k-points, spin-polarised): 90 s on 16 vCPUs (Intel Xeon).", "r²SCAN+U single point (18 atoms, 64 k-points, spin-polarised): 78 s on 16 vCPUs (Intel Xeon).", "Together these used 45 vCPU-minutes."]}}